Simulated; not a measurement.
{"formula": "Hf2ZrPt4Sb4", "space_group": "I-42m", "property": "Seebeck coefficient against doping and temperature", "of": {"carriers": "holes"}, "method": {"name": "Boltzmann equation at a constant relaxation time, on HSE06's bands with spin–orbit coupling, as our own script fitted them to its levels and r²SCAN's", "program": "The DFT code and BoltzTraP2 26.3.1", "known_error": "In our only tests with gaps over 1 eV in r²SCAN, on three oxides and TiCoSb, whose gaps reach 2.2 eV, it fell short of all 14 measured coefficients, typically by a third."}, "notes": ["BoltzTraP2 interpolated the bands from 208 k-points that symmetry leaves distinct, and misses further points near the edges by about 2 meV.", "In an intermetallic compound of a transition metal, HSE06 can make the gap far too wide.", "Each mass is that of one parabolic band with as many holes and the same conductivity or Seebeck coefficient.", "The values without an axis are for grains of all orientations side by side.", "While one sign of carrier conducts, the coefficient depends on how the relaxation time changes with energy, and not on its length. The second set of values has scattering in proportion to the density of states, which in doped crystals missed measurements by more, nearly always falling short, and sometimes had the wrong sign.", "Doping only moves the Fermi level in the static crystal's bands, which is crude at 10²¹ per cm³. Phonon drag and polarons are left out, and whether the crystal can be so doped or so heated isn't calculated.", "The remaining notes are on the crystal's structure and ground state.", "The gap in r²SCAN is typically 20 to 30% too narrow, by our tests.", "With spin–orbit coupling a gap in r²SCAN is usually too narrow, so it needn't be nearer the real one than the gap without."], "caution": "Some of these results are doubtful; see the notes after them.", "values": {"net_doping_per_cm3": [1e+18, 1e+19, 1e+20, 1e+21], "seebeck_coefficient_microvolt_per_K": {"300 K": [505, 312, 149, 53], "600 K": [630, 433, 247, 96], "900 K": [692, 496, 302, 128]}, "seebeck_coefficient_with_scattering_by_density_of_states_microvolt_per_K": {"300 K": [419, 230, 85, 20], "600 K": [533, 337, 158, 37], "900 K": [598, 403, 213, 60]}, "seebeck_coefficient_by_axis_microvolt_per_K": {"a": {"300 K": [510, 316, 153, 53], "600 K": [636, 439, 252, 94], "900 K": [694, 498, 304, 124]}, "c": {"300 K": [495, 303, 141, 52], "600 K": [617, 420, 234, 101], "900 K": [687, 491, 299, 138]}}, "conductivity_over_relaxation_time_1e18_per_ohm_m_s": {"300 K": [0.037, 0.37, 3.7, 35], "600 K": [0.036, 0.36, 3.6, 32], "900 K": [0.033, 0.33, 3.3, 28]}, "conductivity_over_relaxation_time_by_axis_1e18_per_ohm_m_s": {"a": {"300 K": [0.037, 0.37, 3.8, 40], "600 K": [0.038, 0.38, 3.8, 35], "900 K": [0.035, 0.35, 3.5, 30]}, "c": {"300 K": [0.037, 0.37, 3.6, 27], "600 K": [0.033, 0.33, 3.2, 26], "900 K": [0.029, 0.29, 2.8, 24]}}, "undoped_seebeck_coefficient_microvolt_per_K": {"900 K": 1}, "undoped_seebeck_coefficient_with_scattering_by_density_of_states_microvolt_per_K": {"900 K": -64}, "undoped_seebeck_coefficient_by_axis_microvolt_per_K": {"a": {"900 K": 50}, "c": {"900 K": -101}}, "undoped_conductivity_over_relaxation_time_1e18_per_ohm_m_s": {"900 K": 0.0021}, "undoped_conductivity_over_relaxation_time_by_axis_1e18_per_ohm_m_s": {"a": {"900 K": 0.0021}, "c": {"900 K": 0.002}}, "undoped_carriers_of_each_sign_per_cm3": {"900 K": 3.1e+16}, "fermi_level_below_the_valence_band_top_eV": {"300 K": [-0.08, -0.02, 0.07, 0.25], "600 K": [-0.23, -0.11, 0.03, 0.23], "900 K": [-0.41, -0.23, -0.04, 0.2]}, "conductivity_mass_in_electron_masses": {"300 K": [0.76, 0.76, 0.76, 0.8], "600 K": [0.77, 0.77, 0.78, 0.88], "900 K": [0.85, 0.85, 0.86, 1.0]}, "seebeck_mass_in_electron_masses": {"300 K": [1.1, 1.1, 1.3, 1.8], "600 K": [1.4, 1.5, 1.5, 1.7], "900 K": [1.6, 1.6, 1.6, 1.6]}, "highest_power_factor_over_relaxation_time_1e10_W_per_m_K2_s": {"300 K": 13, "600 K": 33, "900 K": 49}, "doping_at_that_power_factor_per_cm3": {"300 K": 5e+20, "600 K": 5e+20, "900 K": 6e+20}, "seebeck_coefficient_at_that_power_factor_microvolt_per_K": {"300 K": 82, "600 K": 133, "900 K": 161}, "with_a_coefficient_of_at_least_100_microvolt_per_K": {"highest_power_factor_over_relaxation_time_1e10_W_per_m_K2_s": {"300 K": 11}, "doping_at_that_power_factor_per_cm3": {"300 K": 3e+20}, "seebeck_coefficient_at_that_power_factor_microvolt_per_K": {"300 K": 101}}, "gap_of_these_bands_eV": 1.33}, "structure": {"cell": {"a": 6.371, "c": 12.482}, "sites": [["Hf", "4d", 0, 0.5, 0.25], ["Zr", "2a", 0, 0, 0], ["Pt", "8i", 0.2358, 0.2358, 0.1321], ["Sb", "4c", 0, 0.5, 0], ["Sb", "4e", 0, 0, 0.2662]], "relaxed_in": "r²SCAN", "starting_structure": "a calculated one from the Open Quantum Materials Database"}, "ground_state": {"method": "r²SCAN", "program": "dft", "energy_above_hull_meV_per_atom": 0, "magnetic_order": "none"}, "notes_on_the_results": {"notes": ["The bands are r²SCAN's, corrected by a fit to HSE06's own levels at 35 k-points. Near the edges the fit misses a point that is left out of it by about 5 meV, on average.", "The bands have a gap of 1.33 eV, against a gap of 1.12 eV in r²SCAN with spin–orbit coupling.", "Within 0.3 eV of their top, the valence bands have maxima at Γ (one valley), at Γ (one valley, 0.05 eV lower) and at the zone-boundary point k = (0.5, 0.5, 0) (2 valleys, 0.15 eV lower). Here k is in the reciprocal axes of the conventional cell. Valleys with a barrier of under 15 meV between them count as one.", "The undoped values hang on the gap, and the coefficient above all on the assumption that electrons and holes have the same relaxation time. At 900 K the two sets disagree even in its sign, so the bands alone don't settle it. At 900 K they hold only for a perfect crystal, since a real one's defects can outnumber so few carriers. At 300 and 600 K the gap is too wide for the sums to give them.", "The highest power factor is sought among the dopings of 10¹⁷ to 10²¹ per cm³ that give the coefficient the carriers' own sign, and leave the Fermi level within 0.5 eV of the gap. At 300 K its coefficient is under 100 μV/K in size, so the carriers' own conduction of heat would leave a poor thermoelectric."]}, "run_times": {"this_property": ["r²SCAN+SOC single point with band energies, 5 runs (11 atoms, 36 k-points): from 21 s (bands at 20 k-points) to 61 s (bands at 58 k-points) on 16 vCPUs (AMD EPYC), summing to 3.7 min.", "r²SCAN+SOC single point with band energies, 2 runs (11 atoms, 36 k-points): 40 s (bands at 3 k-points) and 57 s (bands at 5 k-points) on 4 vCPUs.", "Gaussian-process model of a hybrid's correction to the bands, 3 runs: 2 to 3 s each on 4 vCPUs (Intel Xeon), summing to 7 s.", "HSE06+SOC single point with band energies, 3 runs (11 atoms, 16 k-points, light settings): from 75 s (bands at 12 k-points) to 96 s (bands at 9 k-points) on 32 vCPUs (AMD EPYC), summing to 4.4 min.", "BoltzTraP2, band interpolation and Boltzmann transport (11 atoms, 22 bands, 208 irreducible k-points): 12 s on 4 vCPUs (AMD EPYC).", "BoltzTraP2, band interpolation and search for valleys (11 atoms, 22 bands, 208 irreducible k-points): 9 s on 4 vCPUs (AMD EPYC).", "Together these used 3.5 vCPU-hours."]}}